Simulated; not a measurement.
{"formula": "BaHCl", "space_group": "P4/nmm", "property": "band gap under pressure", "method": {"name": "r²SCAN, from cells of slightly less and more volume with the shape and atoms relaxed, at 0 K", "program": "dft", "known_error": "In our tests of r²SCAN on nine mostly stiff crystals without moments, the gap's dE/d ln V was on average 1.0 eV from the measured one and its dE/dP 7 meV per GPa, though a soft crystal's error per GPa can be many times that."}, "notes": ["The remaining notes are on the crystal's structure and ground state.", "The gap in r²SCAN is typically 20 to 30% too narrow, by our tests."], "values": {"gap_slope_with_pressure_meV_per_GPa": -93.3, "gap_slope_with_log_volume_eV": 3.33, "least_direct_gap_slope_with_log_volume_eV": 3.33, "hydrostatic_bulk_modulus_GPa": 35.6}, "structure": {"origin_choice": 2, "cell": {"a": 4.401, "c": 7.233}, "sites": [["Ba", "2c", 0.25, 0.25, 0.2075], ["H", "2a", 0.75, 0.25, 0], ["Cl", "2c", 0.25, 0.25, 0.654]], "relaxed_in": "r²SCAN", "starting_structure": "a measured one from the Crystallography Open Database"}, "ground_state": {"method": "r²SCAN", "program": "dft", "energy_above_hull_meV_per_atom": 0, "band_gap_eV": 3.79, "magnetic_order": "none"}, "notes_on_the_results": {"notes": ["With 2% less and more volume (steps of 0.02 in ln V), and the shape and atoms relaxed, the pressure changes by +0.74 and −0.68 GPa, which is a bulk modulus of 35.6 GPa. Each 1% of volume changes a by 0.28% and c by 0.44%.", "The r²SCAN gap changes by −69 meV when squeezed and by +64 meV when stretched, so dE/d ln V is 3.33 eV and dE/dP is −93.3 meV per GPa.", "The gap stays direct, so the least direct gap has nearly the same slope."]}, "run_times": {"this_property": ["r²SCAN relaxation in a fixed cell, 5 runs (6 atoms, 294 k-points): from 7 s (1 step) to 12 s (4 steps) on 4 vCPUs (AMD EPYC), summing to 47 s.", "r²SCAN single point with band energies, 3 runs (6 atoms, 64 k-points, bands at 26 k-points): 6 to 9 s each on 4 vCPUs (AMD EPYC), summing to 22 s.", "Together these used 4.6 vCPU-minutes."]}}